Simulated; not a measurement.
{"formula": "Ba2CaAu2", "space_group": "P4/mbm", "property": "orbital make-up of the electronic states", "method": {"name": "r²SCAN, with Löwdin's projections of the states", "program": "our DFT code", "known_error": "In our tests on 61 crystals, our DFT code and VASP agreed within 0.05 eV on a centre and 1 point on a share nine times in ten, but another choice of orbitals often changes a share by 10 to 60% of itself, and typically moves a centre by 0.1 eV, or by 0.3 for an early metal's d and 0.7 for a metal's p."}, "notes": ["Our DFT code projects the states on free atoms' orbitals, made orthogonal by Löwdin's method, and our own script averages over energy, so counts and shares are approximate.", "A shell's centre is the mean energy of the middle 80% of its filled states, over all its element's atoms, and its marks are the means around their 10% and 90% points. Its count includes its share of the bonds, so a formally empty shell has one too.", "Energies are from the Fermi level, and states are counted down to −12 eV, or −17 for Ba 5p. A shell may have gaps between its marks, so its centre is a mean and needn't be a level. Weight in a distant band can pull a mark far out, and the centre too.", "Densities of states are of both spins, and are converged to about 5%, except beside narrow peaks and in dips. Those at the Fermi level are averaged over about 0.1 eV, so beside a steep edge they take in its tail.", "The rest of the states lies in shells that aren't named, such as most elements' outer s, or in no orbital, as between the atoms. Most metals' empty p shells aren't projected on, so their neighbours' counts and shares take in part of that weight.", "The empty d shells of Ba and Ca are projected on for the shares, and not for the counts.", "The d shells of Ba and Ca are wide enough to take in part of the neighbours' states, so their weight at the Fermi level can be too high.", "These states are calculated without spin–orbit coupling, which would split Au 5d and Ba 5p."], "structure": {"cell": {"a": 8.624, "c": 4.625}, "sites": [["Ba", "4g", 0.1577, 0.6577, 0], ["Ca", "2b", 0, 0, 0.5], ["Au", "4h", 0.3536, 0.8536, 0.5]], "relaxed_in": "r²SCAN", "starting_structure": "a calculated one from the Open Quantum Materials Database"}, "values": {"filled_shells": {"Ba 5p": {"electrons_per_atom": 6.0, "centre_eV": -14.24, "lower_mark_eV": -14.5, "upper_mark_eV": -14.1}, "Au 5d": {"electrons_per_atom": 9.9, "centre_eV": -4.68, "lower_mark_eV": -4.9, "upper_mark_eV": -4.4}}, "states_at_the_fermi_level_per_eV_per_atom": 0.73, "mean_states_per_eV_per_atom_in_ranges_from_the_fermi_level": {"−1.5 to 0 eV": 0.48, "−0.3 to 0 eV": 0.71, "0 to 0.3 eV": 0.68, "0 to 1.5 eV": 1.08}, "shares_at_the_fermi_level_percent": {"Ba 5d": 48, "Ca 3d": 16, "Au 5d": 2, "the rest": 35}, "states_at_the_fermi_level_per_eV_per_atom_of_its_element": {"Ba 5d": 0.86, "Ca 3d": 0.56, "Au 5d": 0.037}}, "ground_state": {"method": "r²SCAN", "program": "our DFT code", "energy_above_hull_meV_per_atom": 32, "magnetic_order": "none"}, "notes_on_the_results": {"notes": ["Within 1.5 eV of the Fermi level the density of states, per eV and atom and averaged over about 0.1 eV, is highest (1.74) at +0.80 eV. It stays above half of that from +0.33 to +1.18 eV. Within 1.5 eV of the Fermi level it is lowest (0.21) at −0.80 eV."]}, "run_times": {"this_property": ["Our DFT code, r²SCAN single point with density of states, 2 runs (10 atoms, 128 k-points, 896-point k-mesh for the density of states): 23 to 28 s each on 16 vCPUs (AMD EPYC).", "Of these, the runs added for the analysis of the shells (methods run: r²SCAN) used 6.1 vCPU-minutes.", "Of these, the runs added for the analysis of the Fermi level (methods run: r²SCAN) used 7.5 vCPU-minutes.", "A calculation may also rest on runs that weren't added for it."]}}